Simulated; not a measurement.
{"formula": "Cs4SnO4", "space_group": "P2_1/c", "property": "band gap under pressure", "method": {"name": "r²SCAN+rVV10, from cells of slightly less and more volume with the shape and atoms relaxed, at 0 K", "program": "dft", "known_error": "In our tests of r²SCAN on nine mostly stiff crystals without moments, the gap's dE/d ln V was on average 1.0 eV from the measured one and its dE/dP 7 meV per GPa, though a soft crystal's error per GPa can be many times that."}, "notes": ["The slopes leave out spin–orbit coupling, which can change them.", "The remaining notes are on the crystal's structure and ground state.", "The gap in r²SCAN+rVV10 is typically 20 to 30% too narrow, by our tests."], "structure": {"cell": {"a": 11.756, "b": 7.211, "c": 11.526, "beta": 111.82}, "sites": [["Cs", "4e", 0.068, 0.078, 0.2108], ["Cs", "4e", 0.1549, 0.6171, 0.0744], ["Cs", "4e", 0.3753, 0.6722, 0.8933], ["Cs", "4e", 0.4184, 0.1767, 0.7869], ["Sn", "4e", 0.2387, 0.1208, 0.9885], ["O", "4e", 0.0812, 0.2251, 0.9802], ["O", "4e", 0.2068, 0.5171, 0.3315], ["O", "4e", 0.3166, 0.5368, 0.6379], ["O", "4e", 0.3508, 0.1692, 0.5005]], "relaxed_in": "r²SCAN+rVV10", "starting_structure": "a measured one from the Crystallography Open Database"}, "values": {"gap_slope_with_pressure_meV_per_GPa": 154, "gap_slope_with_log_volume_eV": -4.31, "least_direct_gap_slope_with_log_volume_eV": -4.57, "hydrostatic_bulk_modulus_GPa": 28.0}, "ground_state": {"method": "r²SCAN+rVV10", "program": "dft", "energy_above_hull_meV_per_atom": 0, "band_gap_eV": 3.18, "band_gap_with_spin_orbit_eV": 3.18, "magnetic_order": "none"}, "notes_on_the_results": {"notes": ["With 2% less and more volume (steps of 0.02 in ln V), and the shape and atoms relaxed, the pressure changes by +0.59 and −0.53 GPa, which is a bulk modulus of 28.0 GPa. Each 1% of volume changes a by 0.10%, b by 0.47% and c by 0.37%, and the angles too.", "The r²SCAN+rVV10 gap changes by +87 meV when squeezed and by −86 meV when stretched, so dE/d ln V is −4.31 eV and dE/dP is 154.0 meV per GPa.", "The least direct gap changes by +94 meV when squeezed and by −89 meV when stretched, so its dE/d ln V is −4.57 eV and its dE/dP is 163.5 meV per GPa.", "The remaining notes are on the crystal's structure and ground state.", "An estimate puts this formula's other structure higher. It rests on a stored DFT result in the DFT code's r²SCAN, shifted by a fit to the scale of the DFT code's r²SCAN+rVV10. Only the shift depends on a structure that a learned potential relaxed."]}, "run_times": {"this_property": ["r²SCAN+rVV10 relaxation in a fixed cell, 9 runs (36 atoms, 48 k-points): from 32 s to 2.2 min (both of those: 4 steps) on 16 vCPUs, summing to 10 min.", "r²SCAN+rVV10 single point with band energies, 3 runs (36 atoms, 12 k-points, bands at 32 k-points): 16 to 34 s each on 16 vCPUs, summing to 68 s.", "Together these used 3.0 vCPU-hours."]}}